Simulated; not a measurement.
{"formula": "Co3GeSi2", "space_group": "P6/mmm", "property": "shifts of the vibrations at Γ with pressure", "method": {"name": "harmonic modes at Γ, from force constants by perturbation theory in r²SCAN, in cells with 2% less and more volume, with the shape and atoms relaxed", "program": "The DFT code, with our own scripts for the modes and their slopes", "known_error": "In our only test on a metal, Sb, the slope was nearly twice the measured one, while in 14 insulators without moments, half of 62 measured slopes, all under 10 cm⁻¹ per GPa, were met within 0.4."}, "notes": ["A Grüneisen parameter is −d ln ν/d ln V, and a slope is that times the frequency over the bulk modulus, both at zero pressure and 0 K.", "A line whose frequency is imaginary or zero is given no shift.", "In our tests, two codes' Grüneisen parameters differed by up to 0.15 for lines above 170 cm⁻¹, and mostly by up to 0.4 for those from 90 to 150, and none under 90 was compared. For a line near 90 cm⁻¹ that pressure softens fast, they were −5.9 and −4.4.", "A negative frequency is an imaginary one.", "The k-points can move a metal's low modes far: in our tests a denser mesh raised one by half in one metal, and made a large imaginary one real in another.", "The remaining notes are on the crystal's structure and ground state.", "r²SCAN puts the magnetic metals Cr, Fe and Co too low in energy beside many of their compounds, so one that has been made can seem unstable, most of all where that element is among its competing phases."], "caution": "Some of these results are doubtful; see the notes after them.", "values": {"highest_mode_slope_cm-1_per_GPa": null, "highest_mode_gruneisen_parameter": null, "least_gruneisen_parameter_of_modes_from_50_cm-1": null, "modes": [{"frequency_cm-1": -127, "symmetry": "B1u", "allowed_in": "neither Raman nor infrared", "gruneisen_parameter": null, "slope_cm-1_per_GPa": null, "kinetic_energy_and_motion": "Co 100%; stretches Co–Ge"}, {"frequency_cm-1": 154, "symmetry": "A2u", "allowed_in": "infrared", "gruneisen_parameter": null, "slope_cm-1_per_GPa": null, "kinetic_energy_and_motion": "Ge 76%, Co 20%"}, {"frequency_cm-1": 161, "symmetry": "E2u", "allowed_in": "neither Raman nor infrared", "gruneisen_parameter": null, "slope_cm-1_per_GPa": null, "kinetic_energy_and_motion": "Co 100%"}, {"frequency_cm-1": 189, "symmetry": "E1u", "allowed_in": "infrared", "gruneisen_parameter": null, "slope_cm-1_per_GPa": null, "kinetic_energy_and_motion": "Ge 66%, Si 19%; stretches Co–Ge"}, {"frequency_cm-1": 253, "symmetry": "E1u", "allowed_in": "infrared", "gruneisen_parameter": null, "slope_cm-1_per_GPa": null, "kinetic_energy_and_motion": "Si 50%, Co 42%; stretches Co–Ge and Co–Si"}, {"frequency_cm-1": 292, "symmetry": "E2g", "allowed_in": "Raman", "gruneisen_parameter": null, "slope_cm-1_per_GPa": null, "kinetic_energy_and_motion": "Si 100%"}, {"frequency_cm-1": 346, "symmetry": "E1u", "allowed_in": "infrared", "gruneisen_parameter": null, "slope_cm-1_per_GPa": null, "kinetic_energy_and_motion": "Co 86%"}, {"frequency_cm-1": 411, "symmetry": "B2u", "allowed_in": "neither Raman nor infrared", "gruneisen_parameter": null, "slope_cm-1_per_GPa": null, "kinetic_energy_and_motion": "Co 100%"}, {"frequency_cm-1": 440, "symmetry": "B1g", "allowed_in": "neither Raman nor infrared", "gruneisen_parameter": null, "slope_cm-1_per_GPa": null, "kinetic_energy_and_motion": "Si 100%; stretches Co–Si"}, {"frequency_cm-1": 444, "symmetry": "A2u", "allowed_in": "infrared", "gruneisen_parameter": null, "slope_cm-1_per_GPa": null, "kinetic_energy_and_motion": "Si 77%, Co 22%; stretches Co–Si"}], "bulk_modulus_GPa": 197, "percent_change_of_axes_for_1_percent_of_volume": {"a": 0.33, "c": 0.33}}, "structure": {"cell": {"a": 4.863, "c": 3.689}, "sites": [["Co", "3f", 0.5, 0, 0], ["Ge", "1a", 0, 0, 0], ["Si", "2d", "1/3", "2/3", 0.5]], "relaxed_in": "r²SCAN", "starting_structure": "a calculated one from the Alexandria database"}, "ground_state": {"method": "r²SCAN", "program": "dft", "energy_above_hull_meV_per_atom": 99, "magnetic_order": "none"}, "notes_on_the_results": {"notes": ["If it's really a metal, free electrons largely hide the infrared lines.", "An imaginary frequency means that in r²SCAN the crystal would distort along that vibration. Moving the atoms along the vibration at 127i cm⁻¹ would lower the space group to P-62m.", "No shift counts as a value, since the structure is unstable as calculated.", "Its harmonic spectrum, by frozen waves, has a mode of 122i cm⁻¹ at Γ, so the crystal may distort at 0 K, and all of this is for the undistorted structure."]}, "run_times": {"this_property": ["r²SCAN relaxation in a fixed cell, 4 runs (6 atoms, 1,400 k-points, 1 step): 13 to 18 s each on 4 vCPUs (Intel Xeon), summing to 63 s.", "r²SCAN relaxation in a fixed cell (6 atoms, 1,400 k-points, 1 step): 8 s on 16 vCPUs (Intel Xeon).", "r²SCAN DFPT Γ-point phonons with their ground state, 3 runs (6 atoms, 1,400 k-points): 5.2 to 7.5 min each on 16 vCPUs (Intel Xeon), summing to 18 min.", "Together these used 5.0 vCPU-hours."]}}